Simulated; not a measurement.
{"formula": "Y4Zr3O12", "space_group": "P-1", "property": "point defect", "of": {"defect": "interstitial Zr"}, "method": {"name": "r²SCAN supercell at one k-point, searched from several starting structures in PBEsol, relaxed in VASP, given its energies by single points in our DFT code, corrected for its size, and set against HSE06's band edges", "program": "VASP 6.6.1 for the supercells' structures, with our DFT code for their energies, our DFT code for the band edges and the permittivity, our DFT code for the search for higher spins, and pydefect 0.10.1 for the correction", "known_error": "This sort of defect wasn't checked systematically, but donors' levels deeper than 0.1 eV were 0.4 eV from measured ones on average, and anion vacancies' 0.6 eV; formation energies were 0.5 eV off for Schottky and Frenkel pairs, nearly all in halides, and a like calculation of neutral oxygen vacancies was 0.8 eV off. All those tests but the oxygen vacancies' had VASP's energies for the supercells, and not our DFT code's. For those energies the cells weren't relaxed again in our DFT code, which would usually change the energies only slightly. A capture's relaxation and emission peak are more sensitive to that."}, "notes": ["Charges from +4 to −2 were calculated, in a supercell of 76 atoms whose images lie 9.7 Å apart. There, at one mean-value k-point, away from Γ, VASP relaxed 17 defect structures with PBEsol, and then, with r²SCAN, the best at each charge that the defect held. A relaxation stops, often at its first step in the second functional, once it is predicted to gain under 4 meV more in the first or 8 meV in the second, and that gain is counted. One that runs out of steps may have up to 50 meV left. The size correction (after Kumagai and Oba) uses a static permittivity of 17 to 22 by axis.", "The remaining notes are on the crystal's structure and ground state.", "The gap in r²SCAN is typically 20 to 30% too narrow, by our tests."], "caution": "Some of these results are doubtful; see the notes after them.", "values": {"host_band_gap_eV": 5.83, "stable_charges": [4, 3, 2, 1, 0, -1, -2], "transition_levels": [{"charges": "+4/+3", "above_valence_band_eV": 3.65, "below_conduction_band_eV": 2.18}, {"charges": "+3/+2", "above_valence_band_eV": 3.73, "below_conduction_band_eV": 2.1}, {"charges": "+2/+1", "above_valence_band_eV": 4.4, "below_conduction_band_eV": 1.43}, {"charges": "+1/0", "above_valence_band_eV": 4.85, "below_conduction_band_eV": 0.98}, {"charges": "0/-1", "above_valence_band_eV": 5.27, "below_conduction_band_eV": 0.56}, {"charges": "-1/-2", "above_valence_band_eV": 5.75, "below_conduction_band_eV": 0.08}], "formation_energy_with_fermi_level_at_valence_band_top_eV": {"+4": -12.3, "+3": -8.66, "+2": -4.93, "+1": -0.53, "0": 4.32, "-1": 9.59, "-2": 15.34}, "formation_energy_with_fermi_level_in_mid_gap_eV": -0.65, "growth_for_these_energies": {"favours_the_defect": "most", "chemical_potentials_from_elements_at_0_K_eV": {"Zr": -0.18}, "in_equilibrium_with": ["solid Y₂O₃ from the Materials Project", "solid ZrO (structure by analogy)"]}, "opposite_growth": {"chemical_potentials_from_elements_at_0_K_eV": {"Zr": -9.24}, "in_equilibrium_with": ["O₂ gas at 1000 K and 1 bar", "solid Y₂O₃ from the Materials Project"], "adds_to_formation_energy_eV": 9.06}, "unpaired_electrons": {"+4": 0, "+3": 1, "+2": 0, "+1": 1, "0": null, "-1": 1, "-2": 0}, "capture_of_a_carrier": {"charge_before": 3, "captures": "hole", "zero_phonon_line_eV": 3.65, "relaxation_energy_eV": 0.94, "mean_phonon_energy_meV": 63, "huang_rhys_factor": 15.0, "classical_barrier_to_nonradiative_capture_eV": 1.95, "emission_peak_if_radiative_eV": 2.71, "emission_width_at_300_K_eV": 0.63}}, "structure": {"cell": {"a": 6.318, "b": 6.37, "c": 6.552, "alpha": 99.88, "beta": 98.48, "gamma": 99.61}, "sites": [["Y", "2i", 0.3027, 0.1345, 0.6097], ["Y", "2i", 0.3871, 0.6996, 0.8659], ["Zr", "1a", 0, 0, 0], ["Zr", "2i", 0.1518, 0.6025, 0.3301], ["O", "2i", 0.0224, 0.6788, 0.8823], ["O", "2i", 0.0787, 0.9126, 0.3046], ["O", "2i", 0.1716, 0.4303, 0.5746], ["O", "2i", 0.3138, 0.0662, 0.9406], ["O", "2i", 0.4114, 0.8115, 0.5657], ["O", "2i", 0.4137, 0.5837, 0.1795]], "relaxed_in": "r²SCAN", "starting_structure": "a calculated one from the Materials Project"}, "ground_state": {"method": "r²SCAN", "program": "our DFT code", "energy_above_hull_meV_per_atom": 0, "magnetic_order": "none"}, "notes_on_the_results": {"notes": ["Aligned by the mean electrostatic potential, HSE06's valence-band top lies 0.75 eV below r²SCAN's, and its conduction-band bottom 0.37 eV above r²SCAN's, whose gap is 4.70 eV with the supercell's settings. Unless it is said below, a deep level stays put while those edges move, so its depth changes by that edge's shift.", "The formation energies and levels are from single points in our DFT code with r²SCAN, at the same k-point, on the structures that VASP relaxed: the perfect cell's and the defect's at charges of +4, +3, +2, +1, 0, −1 and −2. The elements' energies are our DFT code's too, as the chemical potentials are. The structures, the spins, the orbitals that decide which states count and the relaxation that follows a capture are VASP's. So are r²SCAN's own gap and band edges above, and the energy by which the perfect crystal traps a carrier, which therefore compares only roughly with the energies here.", "At a charge of +4, it has 6 O at 2.05 to 2.09 Å. At a charge of +3, with one unpaired electron and 64% of the atoms' spin on two Zr, it has 6 O at 2.05 to 2.15 Å. At a charge of +2, it has 6 O at 2.06 to 2.19 Å. At a charge of +1, with one unpaired electron and 54% of the atoms' spin on one Zr, it has 6 O at 2.13 to 2.21 Å. At a charge of 0, with two unpaired electrons and 56% of the atoms' spin on one Zr, it has 6 O at 2.19 to 2.25 Å.", "From its element at 0 K, whatever else that would form, it costs 0.18 eV less.", "Where a closed shell's last filled and first empty orbitals lay close in energy and were at least partly localised, our DFT code relaxed it in r²SCAN both without spin and as a triplet. For the charge of 0, where they lay 0.62 eV apart, the triplet was then relaxed in VASP too, and there it lies 0.09 eV lower than the closed shell, and so takes its place. So the spin at 0 is unsure in r²SCAN. No state with opposed spins and no net moment was sought.", "At a charge of +3 the defect can capture a hole from the valence-band top, which frees 3.65 eV. The atoms then move, by 2.9 amu^½ Å in mass-weighted distance, and give 0.94 eV to phonons, so the emission peaks at 2.71 eV. Of that relaxation, 0.27 eV is the correction for the cell's size, mostly for the ions' polarisation beyond it. The motion and its forces are only those within the cell. By the forces that set off that motion, the phonons' mean energy is 63 meV, and so the Huang–Rhys factor is 15. That makes the band 0.57 eV wide at half its height in the cold, and 0.63 eV at 300 K. The two states' parabolas cross 1.9 eV up, which is the classical barrier to capture without light. Any error in HSE06's gap passes into these energies. Stiff modes rule the phonons' mean energy, so the Huang–Rhys factor is a lower bound. This isn't the light of a transition within Zr's own d or f shells, which wasn't calculated. The hole is taken from its band's edge, though by this method it first traps itself in this crystal, by 0.74 eV, which would lower the zero-phonon line by as much. In our tests in GaN, this method's emission peaks were 0.15 to 0.9 eV too low.", "Where Zr has a partly filled d or f shell, its levels are less sure, since r²SCAN misplaces such a shell. That near the conduction-band bottom, and at so high a charge, (−1/−2) may not lie in the gap at all, given the error of the correction for the cell's size.", "O₂ is taken as no richer than at 1000 K and 1 bar, and all else is at 0 K. With the Fermi level less than 3.08 eV above the valence-band top its energy is below zero, so it would form until it had pushed the Fermi level back.", "The size correction reaches 2.8 eV, so the energy at a charge of +4 and +3 is less sure. The level (−1/−2) lies inside r²SCAN's own conduction band, and would leave the gap if it moved with that edge to HSE06's. By this method, the last electron at a charge of −1 and −2 is bound hardly more deeply, if at all, than one that traps itself in the perfect crystal, which gains 0.49 eV with its self-interaction avoided. So it may belong or pass to the host, and those charges may not be stable. The charge +3 is stable by only 0.04 eV, which is within this method's error, so it may not be stable at all. Its structure at a charge of −1 and −2 isn't described here, and may differ by bonds that are broken or made. Each charge's spin was chosen at a k-point that splits degenerate levels, and in PBEsol unless another came close there or a triplet was run as above, so a higher one may be the true one. Only its likeliest places were calculated, so a lower one may have been missed. Only the nearest neighbours are listed, so longer bonds may be left out. HSE06 often makes so wide a gap too narrow, by a few tenths of an eV or, in the widest, by over 2 eV, so levels may lie further from one edge or both than is given, and one just inside the true gap may be missed. The edges' error also passes into the formation energies of charged states, and of those with a shallow or localised carrier."]}, "run_times": {"this_property": ["Our DFT code, r²SCAN single point, 9 runs: from 14 s (19 atoms, 48 k-points) to 62 s (77 atoms, 1 k-point, spin-polarised, charged cell) on 4 vCPUs (Intel Xeon), summing to 5.8 min.", "Our DFT code, HSE06 single point with band energies (19 atoms, 3×3×3 k-mesh, bands at 8 k-points): 1.9 min on 16 vCPUs (Intel Xeon).", "Our DFT code, r²SCAN single point with band energies (19 atoms, 100 k-points, bands at 4 k-points): 33 s on 4 vCPUs (Intel Xeon Platinum 8488C).", "Our DFT code, r²SCAN DFPT Γ-point phonons, permittivity and Born charges with their ground state (19 atoms, 48 k-points, further k-points of its own for the field's response): 32 s on 16 vCPUs (AMD EPYC).", "pydefect, finite-size charge corrections, 22 runs: 2 to 4 s each on 4 vCPUs (AMD EPYC), summing to 54 s.", "Our DFT code, r²SCAN relaxation of a supercell's atoms, to compare its spins, 2 runs (77 atoms, 1 k-point): 43 s (1 step) and 5.7 min (spin-polarised, 5 steps) on 4 vCPUs (Intel Xeon).", "Its runs, timed or not, include those on the perfect crystal, and any on an element, but not those behind its hull of competing phases."]}}